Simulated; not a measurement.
{"step": "CoCp(CO)2* → Co(cyclo[CCHCHCHCH])(CO)2* + H*", "covered_by": "N(CH3)2*, 4 in the cell, or 2.6 a nm²", "abbreviations": {"Cp": "cyclopentadienyl, C5H5"}, "face": "CoSi(100)", "about": "Part of a network of reactions for the thermal atomic layer deposition of CoSi on itself. The slab was cut from the crystal at rev-vdW-DF2's lattice (a = 4.419 Å), and is 7.5 Å thick, with its lowest 50% of atoms held and Co and Si outermost. In rev-vdW-DF2 it had the lowest surface energy, by only 1 to 3%, of 29 endings of 6 low-index faces that aren't polar, each in its smallest cell, at chemical potentials midway between those of the film's equilibria with its two neighbouring solids. In rev-vdW-DF2's tests of this slab with Cl, CO and an adatom, a finer k-mesh than the energies' moved an energy of adsorption by up to 0.008 eV (0.5%), a wider cell (where the site was the same) by 0.005 eV (0.3%), and more held layers by 0.01 eV (0.7%), where the percentages are of those energies' mean size. The clean slab has no moment in rev-vdW-DF2, but r²SCAN+rVV10 has a magnetic state that is 20 meV an atom lower, which isn't used.", "method": "Plane-wave PAW DFT in our DFT code. rev-vdW-DF2 made the structures and vibrations, from starts that learned potentials proposed, and r²SCAN+rVV10, optB88-vdW and RPBE are single points on those structures. optB88-vdW is close kin to rev-vdW-DF2, so their agreement shows little. RPBE has no dispersion, so it binds large fragments too weakly, to the slab and to each other. A star marks what is adsorbed. Energies are electronic, with no zero-point energy unless they say so. PET-MAD ran with D3 dispersion. The slab is Co64Si64, with its lowest 64 atoms held, in a cell of 1.56 nm² by 25 Å, with a dipole correction. Its k-mesh is 2×2 shifted for structures and 2×2 shifted for energies, which are extrapolated from a Gaussian smearing of 0.2 eV. Each energy had a search for lower electronic states. rev-vdW-DF2's also tested for a magnet, and the other methods have spin only where it found one. In a bond or a structure the slab's atoms are marked (s) and the layer's (l), and z is from the slab's highest atom under the layer alone. Atoms count as bonded within 1.22 times the sum of their covalent radii plus 0.1 Å, and hollows of different stacking aren't told apart. Wavenumbers are with the slab held still, so by the reduced mass the stretch of a bond to one of its atoms is too low, by up to about half where that atom is much the lighter. The layer is held still too, so the stretch of a heavy atom's bond to one of its light atoms can be several times too low. The layer's copies are spectators, and whatever the equation names is added to them. Every structure has that same count, which stay whole on the slab but are arranged anew, and its energy is taken against the layer alone, as its own search arranged it, which needn't be the lowest way. What is added can squeeze the spectators into the rest of a small cell, which can cost more than on a wide face at this coverage. Only a metal atom that is added, bare or in a complex, may bond to spectators, and not if one of its ligands is their like. Any other bond to one counts as another species, and so as another step. Whether such a layer would form, or last at a process's temperature, isn't tested here. Each reactant and product is at its lowest found, in a cell of its own with the whole layer. But CoCp(CO)2* was sought by landing the free molecule, so a lower form may lie behind a barrier. A path may pass through such a form, and the values still count from the given one.", "the_layer_alone_in_rev-vdW-DF2": {"copies_by_their_bonds": {"N to 1 Co and 1 Si": 4}}, "search": "The learned potential PET-MAD began 18 scans and 40 guesses with the bonds half made, tried tops in 64 further arrangements of the spectators, and refined the lowest. DFT tried 3 of its lowest paths, and a lower one may exist. Moves between sites, of the spectators too, are taken to be faster than the step.", "known_errors": ["Against 15 barriers of small molecules on Ru, Rh, Ir and NiAl, derived from measurements (three are those of functionals that match molecular beams, one of them RPBE), the mean absolute error was 0.41 eV (46% of the mean size) in rev-vdW-DF2, 0.50 (55%) in r²SCAN+rVV10, 0.35 (39%) in optB88-vdW and 0.16 (18%) in RPBE. On average rev-vdW-DF2 put the 7 from the gas 0.56 eV (77%) too low, the 5 splittings on the surface 0.29 eV (31%) too low and the 3 recombinations 0.28 eV (22%) too high. In rev-vdW-DF2, 29 differences between them of over 0.2 eV (0.87 on average) were 58% off, and 86% had the right sign. So rev-vdW-DF2 missed our pass mark (0.2 eV and 25%, with differences under 50% off and 85% right in sign). RPBE met it. Trends between faces are barely tested. No measured case had a halogen, a precursor or a large ligand, or was on Mo or a silicide.", "In all 26 whole reactions that were checked against tabulated enthalpies (of metal halides, carbonyls and RuO₄), all four methods put the way from the gaseous precursor to the film too far uphill, by a mean 1.6 to 1.9 eV a molecule (47% to 57% of the mean size). Their spread doesn't show this error, and how it's shared among the steps is unknown.", "That check is of clean faces. Among spectators only two values were checked, water's binding among O on Ru and CO's barrier to burning among O on Rh (with 0.44 of a layer, against the measured 0.5), and the mean absolute error was 0.18 eV (20% of the mean size) in rev-vdW-DF2, 0.33 (37%) in r²SCAN+rVV10, 0.18 (21%) in optB88-vdW and 0.27 (30%) in RPBE. These are too few for a pass.", "A lower arrangement may exist. A fragment that is no step's reactant has seldom had such a start.", "Of 161 random states and tops on covered faces, a search twice as long from another seed found one lower by over 0.1 eV for 29 (18%), by 1.12 eV at most, and only a higher one for 25. It found one for 1 of the 2 that had none.", "In 14 random cases with no spin in the narrower cells, VASP's r²SCAN+rVV10 gave the saddles' heights over their two ends within 0.008 eV of this program's on average (1.0% of their mean size), and 0.04 eV at worst."], "outcome": "The top is a saddle that was converged on DFT's forces, with a negative curvature along its mode. DFT relaxations from its two sides gave the structures before and after it. Those could stop at 0.05 eV/Å, so either may be a shelf and no true minimum.", "top_above_the_reactants_eV": {"covered": {"rev-vdW-DF2": 0.2, "r²SCAN+rVV10": 0.09, "optB88-vdW": 0.33, "RPBE": 0.6, "range": "0.51 eV, 167% of their mean size (0.24 eV without RPBE)"}, "clean": {"rev-vdW-DF2": 0.12, "r²SCAN+rVV10": 0.07, "optB88-vdW": 0.24, "RPBE": 0.34}}, "top_above_the_free_molecule_eV": {"covered": {"rev-vdW-DF2": -1.6, "r²SCAN+rVV10": -2.04, "optB88-vdW": -1.58, "RPBE": 0.72, "range": "2.76 eV, 186% of their mean size (0.46 eV without RPBE)", "signs": "differ, but only by RPBE's"}, "clean": {"rev-vdW-DF2": -2.1, "r²SCAN+rVV10": -2.43, "optB88-vdW": -2.03, "RPBE": -0.45}}, "rise_of_the_top_from_the_clean_face_eV": {"rev-vdW-DF2": 0.5, "r²SCAN+rVV10": 0.39, "optB88-vdW": 0.45, "RPBE": 1.17, "range": "0.78 eV, 124% of their mean size (0.11 eV without RPBE)", "signs": "agree"}, "entrance": "PET-MAD pressed the molecule through the layer onto the slab and lifted it off in several ways, and DFT relaxed only the highest point of the lowest one or two, with the height of its centre held and springs that keep its bonds from stretching far, which can raise it. A point whose layer then moved by over 0.8 Å is passed over, so the easiest way in may be lower. It lay 5.6 Å from the slab, and at -0.15 eV against the free molecule in rev-vdW-DF2. So no clear barrier over the gas was seen, but the potential may hide one further in. The layer moved by up to 0.3 Å in that relaxation, so a point further in may lie higher.", "rates": {"about": "By transition-state theory, at kT/h over the highest in free energy of the top and the two sides, with no tunnelling, diffusion or count of equivalent paths. Where two fragments meet, a constant is per site, and is to be multiplied by both coverages. The adsorbate's atoms vibrate harmonically on a rigid slab, with imaginary modes and those under 50 cm⁻¹ raised to that, which understates the entropy of what is loosely bound. They leave out the layer's own vibrations and the entropy of its arrangements. The products apart have no energy here, so no rise to them is counted.", "°C": [200, 300, 400], "forward": {"rev-vdW-DF2_zero_point_change_to_the_top_eV": -0.14, "rev-vdW-DF2_prefactor_over_the_top_at_300_°C_per_s": "2.0e+12", "log10_rate_constant_per_s": {"rev-vdW-DF2": [11.6, 11.8, 11.9], "r²SCAN+rVV10": [12.7, 12.7, 12.7], "optB88-vdW": [10.2, 10.6, 10.9], "RPBE": [7.3, 8.2, 8.9], "range": [5.4, 4.5, 3.8], "range_without_RPBE": [2.5, 2.1, 1.8]}}, "from_the_gas": {"about": "Of an ideal gas that is trapped at every collision, and then either leaves or takes this step, on 15 sites a nm². It assumes a free way to where the path begins, which may be a ready hole in the layer, so the real chance may be orders of magnitude lower.", "collisions_per_site_and_s_at_10_Pa": [6000.0, 5500.0, 5000.0], "log10_chance_per_collision_if_the_way_in_is_free": {"rev-vdW-DF2": [0.0, 0.0, 0.0], "r²SCAN+rVV10": [0.0, 0.0, 0.0], "optB88-vdW": [0.0, 0.0, 0.0], "RPBE": [-13.1, -11.8, -10.9], "range": [13.1, 11.8, 10.9], "range_without_RPBE": [0.0, 0.0, 0.0]}}}, "in_rev-vdW-DF2": {"apart": {"CoCp(CO)2*": "Co to 1 Co and 1 Si; C to 1 Co"}, "along_the_path": {"before": {"eV_against_the_top_on_the_structures_mesh": -0.01, "parting_C6–H7_Å": 1.28, "bonded": "Co to 1 Co and 1 Si; C to 1 Co (×2); H to 1 Co"}, "top": {"eV_against_the_top_on_the_structures_mesh": 0.0, "parting_C6–H7_Å": 1.4, "bonded": "Co to 1 Co and 1 Si; C to 1 Co and 1 Si; H to 1 Co; C to 1 Co"}, "after": {"eV_against_the_top_on_the_structures_mesh": -0.31, "parting_C6–H7_Å": 2.16, "bonded": "Co to 1 Co and 1 Si; C to 1 Co and 1 Si; H to 1 Co and 1 Si; C to 1 Co"}}, "at_the_top": {"bonds_to_the_slab_Å": {"Co1–Si(s)": [2.33], "Co1–Co(s)": [2.6], "C6–Co(s)": [2.0], "C6–Si(s)": [2.39], "H7–Co(s)": [1.52], "C12–Co(s)": [1.8]}, "own_bonds_Å": {"Co1–C2": 2.11, "Co1–C4": 2.1, "C2–C4": 1.42, "Co1–C6": 2.19, "C4–C6": 1.47, "C6–H7": 1.4, "Co1–C8": 2.08, "C6–C8": 1.44, "Co1–C10": 2.06, "C2–C10": 1.42, "C8–C10": 1.44, "Co1–C12": 2.06, "C12–O13": 1.18, "Co1–C14": 1.72, "C14–O15": 1.17}, "bader_charge_e": -0.66, "bader_charges_e": {"Co1": 0.47, "C2": -0.09, "C4": -0.12, "C6": -0.26, "C8": -0.11, "C10": -0.1, "C12": 0.72, "O13": -1.14, "C14": 0.87, "O15": -1.16}, "work_function_eV": {"the_layer_alone": 3.68, "with_it": 3.54}, "wavenumbers_cm-1": "340i 56 60 87 107 118 161 179 214 223 267 341 367 372 383 435 469 502 517 563 575 596 653 795 815 821 844 874 893 990 1016 1048 1096 1166 1266 1323 1372 1397 1789 1874 1902 3120 3126 3137 3150", "to_the_nearest_spectators_Å": ["H7–H(l) 2.03", "H9–H(l) 2.12", "H7–C(l) 2.86"], "structure_Å": "Co1 0.00 0.00 2.03; C2 1.36 0.31 3.62; H3 1.29 1.16 4.29; C4 2.05 0.28 2.38; H5 2.60 1.11 1.94; C6 1.91 -1.03 1.73; H7 3.01 -1.84 1.42; C8 1.00 -1.74 2.60; H9 0.60 -2.73 2.39; C10 0.67 -0.93 3.74; H11 0.02 -1.23 4.56; C12 -0.38 2.01 1.77; O13 -0.43 2.79 2.66; C14 -1.63 -0.54 2.14; O15 -2.66 -1.06 2.26; Si(s) 0.53 -0.58 -0.16; Co(s) -0.41 1.60 0.02; Co(s) 2.69 -1.54 -0.04; H(l) 4.41 -0.42 1.80; H(l) 0.52 -4.73 3.09; C(l) 5.32 -3.24 2.36"}}, "notes": ["In RPBE the reactant lies above the free molecule at this structure, so barriers and rates from that state mean little there."], "doubts": ["Some of these results are doubtful; see the notes after them."], "notes_on_the_results": {"doubts": ["CoCp(CO)2* has a moment, but r²SCAN+rVV10 would make the whole slab a magnet. So that method ran without spin, and its energy includes rev-vdW-DF2's change with spin, of -0.00 eV.", "In rev-vdW-DF2 1 of 5 starts of CoCp(CO)2* didn't stay as they were. The lowest of those became CoCp(CO)* + CO*, 0.36 eV below the given state, which may be short-lived."]}, "run_times": ["a search for a fragment's layers with the learned potential PET-MAD (218 atoms): 4,322 s on 16 vCPUs (AMD EPYC).", "anneals by molecular dynamics, and relaxations with a learned potential, and not DFT (164 atoms): 59 s on one shared H100.", "relaxations with a learned potential, and not DFT (164 atoms): 1 s on one shared H100.", "rev-vdW-DF2 relaxation of a slab in our DFT code, 4 runs (164 atoms): 173 to 251 s each on 16 vCPUs (Intel Xeon).", "rev-vdW-DF2 single point on a slab in our DFT code, with a search for lower electronic states, 3 runs (164 to 179 atoms): 67 to 2,968 s each on 16 vCPUs (AMD EPYC, Intel Xeon).", "a search for a fragment's poses with the learned potential PET-MAD (143 atoms): 3,022 s on 16 vCPUs (AMD EPYC).", "a search for a step's saddles with the learned potential PET-MAD, 2 runs (143 to 179 atoms): 1,720 to 3,626 s each on 16 vCPUs (AMD EPYC).", "a search for a fragment's poses among spectators with the learned potential PET-MAD (179 atoms): 2,557 s on 16 vCPUs (AMD EPYC).", "rev-vdW-DF2 search for a saddle and its ends in our DFT code, with the learned potential PET-MAD choosing the steps (179 atoms): 1,827 s on 16 vCPUs (AMD EPYC).", "r²SCAN+rVV10 single point on a slab in our DFT code, with a search for lower electronic states, 2 runs (164 to 179 atoms): 249 to 449 s each on 16 vCPUs (AMD EPYC, Intel Xeon).", "optB88-vdW single point on a slab in our DFT code, with a search for lower electronic states, 2 runs (164 to 179 atoms): 109 to 176 s each on 16 vCPUs (Intel Xeon).", "RPBE single point on a slab in our DFT code, with a search for lower electronic states, 2 runs (164 to 179 atoms): 49 to 105 s each on 16 vCPUs (AMD EPYC, Intel Xeon).", "rev-vdW-DF2 force constants of an adsorbate by finite differences in our DFT code, 3 runs (179 atoms): 861 to 2,115 s each on 16 vCPUs (AMD EPYC, Intel Xeon)."]}